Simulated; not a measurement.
{"formula": "ZnNiF4", "space_group": "C2/c", "property": "refractive index and optical absorption", "method": {"name": "r²SCAN+U by independent particles, moved to HSE06's gap, without excitons, local fields, phonons or spin–orbit coupling", "program": "dft", "known_error": "We have no test on magnets, and in our tests on 54 other crystals with direct gaps over 1.2 eV, it missed the refractive index measured below the gap by 3% on average."}, "notes": ["In a magnet one shift for all transitions is crude, and those within an ion's own shell, which colour many such crystals, are missing.", "The onsets share the error of HSE06's gap. In our tests on 44 magnetic insulators of 3d metals, HSE06 missed the measured gap, mostly an edge of absorption, by 0.7 eV on average, and was usually too wide.", "The remaining notes are on the crystal's structure and ground state.", "In our tests on five chlorides and bromides, the gap in r²SCAN with a U was up to 1.5 eV too narrow. We have tested no fluoride, whose gap may be several eV too narrow.", "r²SCAN+U can choose the wrong magnetic order, or give one to a crystal that really has none."], "caution": "The crystal's structure or ground state is in some doubt; see the notes after the results.", "values": {"refractive_index_at_long_wavelengths": 1.56, "electronic_permittivity": 2.42, "refractive_index_at_589_nm": 1.57, "refractive_index_at_589_nm_by_polarisation": {"along b": 1.56, "at 59° from c": 1.57, "at 15° from a": 1.57}, "birefringence_at_long_wavelengths": 0.012, "birefringence_at_589_nm": 0.013, "abbe_number": 68, "onset_of_direct_absorption_at_1_per_μm_eV": 6.19, "onset_above_band_gap_eV": 0.38, "onset_of_direct_absorption_at_10_per_μm_eV": 6.6, "direct_absorption_at_589_nm_per_μm": 0, "efficiency_of_an_ideal_solar_cell_0.5_μm_thick_by_direct_absorption_percent": 0.0}, "structure": {"cell": {"a": 6.852, "b": 10.877, "c": 4.916, "beta": 133.9}, "sites": [["Zn", "4e", 0, 0.1624, 0.25], ["Ni", "4e", 0, 0.5814, 0.25], ["F", "8f", 0.1883, 0.2981, 0.6881], ["F", "8f", 0.2439, 0.4519, 0.3039]], "relaxed_in": "r²SCAN+U (U = 2.4 eV on Ni)", "starting_structure": "a calculated one from the Alexandria database"}, "ground_state": {"method": "r²SCAN+U", "program": "dft", "energy_above_hull_meV_per_atom": 61, "magnetic_order": "antiferromagnetic", "kind_of_order_is_decided_in_this_method": false}, "notes_on_the_results": {"notes": ["Every transition is moved up by 1.08 eV, which makes the least direct gap 5.82 eV, as in HSE06. That is also its band gap, to within 0.02 eV.", "The transition across r²SCAN+U's least direct gap is forbidden or nearly so: its Kane energy 2|p|²/m is under 0.01 eV. The first transition at that point whose mean Kane energy is 1 eV or more lies 1.44 eV higher.", "Direct absorption that is under 1 per μm, but can still matter in a thick piece, begins at the least direct gap of 5.82 eV.", "Some polarisation reaches 1 per μm at 6.17 eV, and at 6.27 eV all of them do, a spread of 0.11 eV. The first polarisation lies nearly perpendicular to the bc plane and the last at 21° from c, 79° apart.", "Up to 13 eV, the mean ε₂, smoothed by 0.1 eV, has a peak of 1.5 at 9.1 eV.", "The remaining notes are on the crystal's structure and ground state.", "The magnetic order is undecided, since the lowest states are too close to rank with confidence.", "The gap depends on the order: in r²SCAN+U and on the same k-points, another state, with a net moment of 2.0 μB per formula unit, has a gap that is 0.12 eV narrower."]}, "run_times": {"this_property": ["HSE06 single point with band energies (24 atoms, 18 k-points, bands at 8 k-points, spin-polarised): 35 s on 16 vCPUs (AMD EPYC).", "r²SCAN+U single point with independent-particle optics (24 atoms, 144 k-points, 198 bands, k·p interpolation between the k-points, spin-polarised): 1.8 min on 16 vCPUs (AMD EPYC).", "r²SCAN+U single point with independent-particle optics (24 atoms, 144 k-points, 1 k-point for the optics, 62 empty bands, spin-polarised): 60 s on 16 vCPUs (AMD EPYC).", "Together these used 53 vCPU-minutes."]}}